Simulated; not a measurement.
{"formula": "ZrCoSb", "space_group": "F-43m", "property": "the elastic constants, and the bulk, shear and Young's moduli", "method": {"name": "small strains, starting from the crystal as relaxed in MS2", "program": "VASP 6.6.1", "run_in": "MS2", "as_run": ["VASP strained the relaxed crystal, in MS2."], "in_general": "The cell is strained slightly along each independent direction, its atoms are relaxed, and the elastic constants are read from the stresses, in the ground state's own method and magnetic order. The moduli are Hill's means for a dense polycrystal at 0 K. They say how a perfect crystal gives at first, and nothing of when it yields or breaks. Our DFT code, VASP or ABINIT gives the forces and stresses, and our own scripts fit the constants to them. Outside our DFT code they also relax the atoms, and they correct VASP's stress for its cutoff."}, "notes": ["VASP strained the relaxed crystal, in MS2."], "structure": {"cell": {"a": 6.04}, "sites": [["Zr", "4a", 0, 0, 0], ["Co", "4c", 0.25, 0.25, 0.25], ["Sb", "4b", 0.5, 0.5, 0.5]], "relaxed_in": "MS2", "starting_structure": "a calculated one from the Open Quantum Materials Database"}, "values": {"bulk_modulus_in_GPa": 147, "shear_modulus_in_GPa": 88, "Young's_modulus_in_GPa": 220}, "notes_on_the_results": {"notes": ["Elastic constants in GPa (atoms relaxed under strains of about 1%): C₁₁ = 296, C₁₂ = 72.7, C₄₄ = 74.6.", "A polycrystal, by Hill's mean: bulk modulus 147 GPa, shear modulus 87.8 GPa, Young's modulus 220 GPa, Poisson's ratio 0.25."]}, "run_times": {"this_calculation": ["The learned potential PET-OMat, finite-difference Hessian to precondition DFT's relaxation, 2 runs (3 atoms): 8 s each on 4 vCPUs (Intel Xeon).", "VASP, MS2 relaxation in a fixed cell for the elastic constants, 2 runs (3 atoms, 7×7×7 k-mesh, 2 steps): 2.6 to 2.8 min each on 16 vCPUs (AMD EPYC).", "Together these used 87 vCPU-minutes."]}}